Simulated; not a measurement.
{"film": "amorphous In–Ga–Zn oxide (In:Ga:Zn = 1:4:1)", "defect": "one added H", "method": "Plane-wave PAW DFT in VASP 6.6.1, with the potentials In_d, Ga_d_GW, Zn, O and H, at 450 eV, in a periodic amorphous cell of about 72 metal atoms, made self-consistent at the one k-point (¼, ¼, ¼). Each run begins with a rough one in PBEsol, which in a charged cell gives a BRMIX warning, as it starts from neutral atoms. Every run is a single point at a structure that r²SCAN relaxed in our DFT code, in a cell that a learned potential had quenched. A defect's structure is a minimum from a search about one site. It needn't be the lowest there, nor its charge the stable one. The cell has one defect for about 100 O, and a uniform background cancels any charge. Its O are matched to the perfect film's by the least movement, which also names any vacant site, and a distance from the defect is from the nearest of that site and its H. r²SCAN and LAK are meta-GGAs, and HSE06 is a screened hybrid. A quadrupole coupling, as NMR sees it, is C_Q = eQV_zz/h, where V_zz is the largest principal value in size of the electric field gradient at the nucleus, with the atoms at rest and no spin. η is that tensor's asymmetry, from 0 to 1, and near 1 the sign of C_Q means little. Q is 2.85783 for ²H, −25.58 for ¹⁷O, 772 for ¹¹⁵In, 107 for ⁷¹Ga and 122 for ⁶⁷Zn, in mb (Pyykkö, Mol. Phys. 116, 1328, 2018), the last good to 8%. The cores are frozen, so their polarisation is left out. The atoms described are any H, any hydroxyl's O, the nearest metal to any H on metal and, where electrons are trapped, the nearby metal or pair of metals whose spheres gain most s electrons in r²SCAN. Beside an H, those must also match the metals that hold the electrons in our DFT code. If that leaves no O or no metal, the most changed one is added, which is that within 4 Å whose 1s level the defect moves most, up or down. In, Ga and Zn count as bonded to O within 2.65, 2.35 and 2.5 Å, and to H within 2.45, 2.2 and 2.25, and H to O within 1.3.", "film's_making": "The film is modelled by 8 cubic, periodic and stoichiometric cells of 174 atoms, with no surface and no hydrogen of their own. A learned potential cooled each from a melt, at 10 K/ps from 1,900 to 700 K, at no pressure. r²SCAN relaxed the cells to zero pressure, though a cube keeps a shear stress of about 1 GPa, and aged them: it put a vacancy (neutral, and +2) or a proton at each O, or a hydride beside each metal atom, relaxed, undid that and relaxed again, and kept any form that was over 0.04 eV lower with no O–O or metal–metal bond. A wider search can still find lower ones. A sputtered or ALD film isn't made so, and its structure may differ.", "known_errors": "Against PySCF's r²SCAN with all electrons in 11 small molecules, the gradients at In, Ga and Zn were on average 10 to 12% too small with the usual potentials, and 2 to 4% with semicore ones, which free the next s and p shells. With either they were about 4% too small at O, and 3% too large at H. In four cells of amorphous InGaZnO₄, semicore potentials raised In's by 10%, Ga's by 9% and Zn's by 4%. No value here is corrected for that. In five defects' cells with the usual potentials, a cutoff of 600 eV or four k-points moved an element's in r²SCAN by under 1% on average. No larger cell was tried, and no second code has repeated a film.", "lab_check": "Against seven measured couplings of Zn, Ga and O in crystalline oxides and hydroxides, r²SCAN's median miss was 20%, which misses our bar of 15%, LAK's 20% and HSE06's 18%. r²SCAN's were 20 to 26% too small at three Ga, 43% at the one Zn, and up to 17% too large at three O. With semicore potentials, which we tried afterwards, its median miss was 18%. We found none at In or H, or in a film.", "series": "Quadrupole couplings: added H atoms in amorphous In–Ga–Zn oxide (In:Ga:Zn = 1:4:1)", "cell": {"name": "cell 3, site 134", "atoms_with_no_defect": "In12 Ga48 Zn12 O102", "side_Å": 12.95, "film's_density_g/cm³": 5.53}, "charge": "−1", "hydrogen_is": "a hydroxyl", "atoms_within_4_Å_of_the_defect_or_described_below,_by_their_numbers_in_this_cell,_xyz_in_Å": "H 174: 0.00 0.00 0.00; O 102: 0.26 -0.95 0.34; O 134: -0.45 1.31 -0.34; Zn 64: -2.15 1.08 0.36; Ga 22: 0.89 1.81 -1.44; O 147: 2.40 0.81 -0.52; In 3: 1.83 -0.62 1.74; Zn 67: 1.57 -1.94 -0.96; Zn 63: -1.29 -1.48 1.83; O 96: -2.61 -0.99 -0.05; Ga 27: -1.74 -1.82 -1.41; O 77: -1.08 -0.55 -2.68; O 76: -1.64 0.50 2.49; O 142: 1.40 1.38 2.36; Ga 25: -0.36 1.84 2.61; O 123: -0.14 -2.71 -1.72; O 159: 0.46 -1.77 2.87; O 98: 2.83 -2.13 0.56; O 132: -1.07 3.23 1.66; O 100: 2.44 -1.31 -2.60; O 167: -0.53 2.38 -2.94; Ga 51: -1.80 1.02 -3.24; O 73: 1.44 3.49 -0.81; O 162: 2.12 1.66 -2.89; Ga 53: 3.34 0.29 -2.13; In 5: -0.43 -3.95 0.58", "about_this_form": ["In r²SCAN this form's highest filled level lies over the conduction edge or within 0.3 eV of it, so in a larger cell the band may take its electrons.", "Its H is bonded as at charge +1, and metals nearby trap the two further electrons. Except in Ga-rich films with no In, such forms nearly always lie over their site's form at +1 in HSE06, even with the Fermi level at the conduction edge."], "nuclei": [{"nucleus": "²H of atom 174", "is": "a hydroxyl's H", "neighbours_(and_how_many_O_each_metal_has)": "nearest O at 1.041 and 1.43 Å; its O has Zn at 2.09 Å (4 O), In at 2.13 Å (5 O), Zn at 2.22 Å (5 O)", "C_Q_MHz": {"r²SCAN": 0.117, "LAK": 0.111, "HSE06": 0.116}, "η": {"r²SCAN": 0.08, "LAK": 0.1, "HSE06": 0.08}}, {"nucleus": "¹⁷O of atom 102", "is": "a hydroxyl's O", "neighbours_(and_how_many_O_each_metal_has)": "Zn at 2.09 Å (4 O), In at 2.13 Å (5 O), Zn at 2.22 Å (5 O); H at 1.041 Å", "from_the_defect_Å": 1.04, "in_the_perfect_film": "Ga at 1.89 Å (5 O), Zn at 1.96 Å (4 O), In at 2.07 Å (5 O)", "moved_from_there_Å": 2.4, "in_the_perfect_film_in_r²SCAN": {"C_Q_MHz": 4.93, "η": 0.23}, "C_Q_MHz": {"r²SCAN": -2.16, "LAK": -2.47, "HSE06": -2.18}, "η": {"r²SCAN": 0.18, "LAK": 0.18, "HSE06": 0.1}}, {"nucleus": "¹¹⁵In of atom 5", "is": "a metal with a share of the trapped electrons", "neighbours": "O at 2.14, 2.23, 2.35 and 2.62 Å; nearest metal Zn at 2.90 Å", "from_the_defect_Å": 4.02, "in_the_perfect_film": "O at 2.06, 2.07, 2.12, 2.20 and 2.20 Å; nearest metal Ga at 3.06 Å", "moved_from_there_Å": 0.22, "s_electrons_gained_in_r²SCAN": 0.28, "in_the_perfect_film_in_r²SCAN": {"C_Q_MHz": 294, "η": 0.58}, "C_Q_MHz": {"r²SCAN": -309, "LAK": -319, "HSE06": -328}, "η": {"r²SCAN": 0.66, "LAK": 0.6, "HSE06": 0.63}}], "other_atoms_within_4_Å": {"columns": "the atom (and its neighbours), its distance from the defect in Å, C_Q in MHz in the perfect film in r²SCAN, the same here in r²SCAN, LAK and HSE06, and η here in r²SCAN", "rows": ["O 134 (GaZn, was InGaZn) 1.43 5.16 -5.98 -5.68 -6.16 0.39", "Zn 64 (4 O) 2.44 -42.2 -43.3 -43.7 -45.6 0.04", "Ga 22 (5 O) 2.48 15.3 -25.2 -25.6 -26.5 0.41", "O 147 (Ga2Zn, was InGa2Zn) 2.59 1.74 1.63 1.57 1.64 0.63", "In 3 (5 O, was 6 O) 2.60 158 202 199 211 0.57", "Zn 67 (4 O) 2.67 29.9 31.3 32.0 31.5 0.17", "Zn 63 (5 O, was 4 O) 2.69 18.7 -8.5 -8.6 -8.4 0.75", "O 96 (Ga2Zn2, was Ga3Zn) 2.79 2.64 -4.34 -4.16 -4.48 0.86", "Ga 27 (4 O, was 5 O) 2.88 24.4 -29.3 -29.6 -30.7 0.07", "O 77 (Ga3) 2.94 4.50 5.78 5.47 5.95 0.10", "O 76 (Ga2Zn2) 3.02 4.77 4.19 3.96 4.34 0.20", "O 142 (InGa2) 3.07 5.45 5.60 5.21 5.83 0.22", "Ga 25 (4 O) 3.21 15.9 -13.2 13.2 13.7 1.00", "O 123 (InGa2Zn) 3.21 2.52 3.88 3.74 4.10 0.77", "O 159 (InGaZn) 3.41 5.06 4.77 4.42 5.01 0.43", "O 98 (In2GaZn) 3.59 4.07 2.68 2.56 2.74 0.67", "O 132 (GaZn2) 3.79 3.36 4.75 4.51 4.88 0.49", "O 100 (Ga2Zn) 3.80 4.50 4.49 4.18 4.68 0.63", "O 167 (Ga3) 3.83 4.50 3.79 3.69 3.87 0.37", "Ga 51 (4 O, was 5 O) 3.84 -8.9 21.8 21.9 22.5 0.30", "O 73 (InGaZn2) 3.86 1.96 -1.59 -1.42 1.71 0.98", "O 162 (Ga3) 3.95 4.34 4.24 4.02 4.40 0.43", "Ga 53 (5 O) 3.97 -12.3 -7.4 -7.4 -7.6 0.68"]}, "run_times": ["r²SCAN ground state, with core levels and field gradients, in VASP, 2 runs (174 to 175 atoms): 761 to 847 s each on 16 vCPUs (AMD EPYC).", "LAK ground state, with core levels and field gradients, in VASP (175 atoms): 957 s on 16 vCPUs (AMD EPYC).", "HSE06 ground state, with core levels and field gradients, in VASP (175 atoms): 3,734 s on 16 vCPUs (AMD EPYC)."]}